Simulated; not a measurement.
{"formula": "YScSb", "space_group": "P4/nmm", "property": "surface energy and work function", "of": {"face": "(1 0 0)", "termination": "YScSb, with YScSb at 2.17 Å beneath it as cut"}, "method": {"name": "r²SCAN on a slab", "program": "dft", "known_error": "In our r²SCAN tests on four faces of Fe and Ni, work functions were 0.25 to 1.0 eV too low, and Fe's mean surface energy matched measurement; other magnets' are untested."}, "notes": ["Those differ slightly, which adds to the error of any difference between the runs, and can by itself fail a check.", "The slab was started in the crystal's magnetic order, and no other was tried at the face.", "The surface stress is rough: in our test on one face of a metal, it went from 0.8 to 1.9 N/m with the mesh and the thickness.", "The slab is bare and stoichiometric. A learned potential (PET-OMat) chose its cut and starting positions, from which r²SCAN relaxed it. A reconstruction may have been missed, and no other thickness was tried.", "The values leave out spin–orbit coupling."], "caution": "The crystal's structure or ground state is in some doubt; see the notes after the results.", "values": {"surface_energy_J_per_m2": 1.18, "work_function_eV": 3.42, "tensile_surface_stress_averaged_over_directions_N_per_m": 1.5, "outer_atoms_move_out_from_slab_middle_A": {"Y": -0.04, "Sc": 0.06, "Sb": -0.01}}, "structure": {"origin_choice": 2, "cell": {"a": 4.34, "c": 8.186}, "sites": [["Y", "2c", 0.25, 0.25, 0.3499], ["Sc", "2a", 0.75, 0.25, 0], ["Sb", "2c", 0.25, 0.25, 0.7356]], "relaxed_in": "r²SCAN", "starting_structure": "a calculated one from the Materials Cloud three-dimensional crystals database, as copied in the data set Massive Atomic Diversity", "slab": {"atoms": 18, "thickness_A": 13.0, "surface_cell": {"a": 4.34, "b": 8.19, "gamma": 90.0}}}, "ground_state": {"method": "r²SCAN", "program": "dft", "energy_above_hull_meV_per_atom": 0, "magnetic_order": "ferromagnetic", "kind_of_order_is_decided_in_this_method": false}, "notes_on_the_results": {"notes": ["The cut breaks 11.3 Y–Sb (3.15 Å), 5.6 Sc–Sb (3.06 Å), 5.6 Sc–Sc (3.07 Å), 5.6 Y–Sc (3.59 Å) and 5.6 Y–Y (3.93 Å) bonds per nm², for the two new faces together.", "Another cut of this face gives 1.29 J/m².", "The remaining notes are on the crystal's structure and ground state.", "Learned potentials relaxed some other structures of this formula and put them higher, and DFT didn't calculate them, so one may still be lower.", "The magnetic order is undecided, since the lowest states are too close to rank with confidence. DFT often gives a metal weak moments that the real one lacks, so this one's may not be real."]}, "run_times": {"this_property": ["The learned potential PET-OMat, first guess at the structure, which DFT may not use (6 atoms): 11 s on 4 vCPUs (AMD EPYC).", "The learned potential PET-OMat, screening and relaxations of candidate slabs, 3 runs (at most 96 atoms): from 26 s (1 face) to 92 s (12 faces) on 16 vCPUs, summing to 2.5 min.", "r²SCAN relaxation in a fixed cell, 4 runs (spin-polarised, cell with vacuum): from 18 s (12 atoms, 81 k-points, 4 steps) to 7.5 min (36 atoms, 27 k-points, 5 steps) on 16 vCPUs (AMD EPYC), summing to 14 min.", "r²SCAN single point, 9 runs (spin-polarised): from 17 s (6 atoms, 1,352 k-points) to 6.7 min (36 atoms, 52 k-points, cell with vacuum) on 16 vCPUs (AMD EPYC), summing to 14 min.", "r²SCAN relaxation in a fixed cell (18 atoms, 45 k-points, spin-polarised, cell with vacuum, 4 steps): 2.8 min on 16 vCPUs (AMD EPYC).", "Together these used 8.9 vCPU-hours.", "These runs were for 5 cuts of its faces together."]}}